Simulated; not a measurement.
{"formula": "CoVTe4", "space_group": "P2/m", "property": "altermagnetism and spin splitting", "method": {"name": "r²SCAN+rVV10", "program": "dft", "known_error": "Its classing of a given order agreed with a second analysis for all 137 antiferromagnets in our tests, so it is as sure as the calculated order and structure."}, "notes": ["The values leave out spin–orbit coupling.", "The remaining notes are on the crystal's structure and ground state.", "r²SCAN+rVV10 can give a metal moments that are too large, or that the real one lacks, and can choose the wrong order."], "caution": "The crystal's structure or ground state is in some doubt; see the notes after the results.", "structure": {"cell": {"a": 5.977, "b": 3.709, "c": 6.604, "beta": 91.36}, "sites": [["Co", "1a", 0, 0, 0], ["V", "1f", 0, 0.5, 0.5], ["Te", "2m", 0.2594, 0, 0.3225], ["Te", "2n", 0.2372, 0.5, 0.8518]], "relaxed_in": "r²SCAN+rVV10", "starting_structure": "a calculated one from the Alexandria database"}, "values": {"is_altermagnet": false, "largest_spin_moment_within_a_sphere_μB": 1.7}, "ground_state": {"method": "r²SCAN+rVV10", "program": "dft", "energy_above_hull_meV_per_atom": 114, "magnetic_order": "antiferromagnetic", "kind_of_order_is_decided_in_this_method": false}, "notes_on_the_results": {"notes": ["In the calculated order, spins are parallel out to 3.79 Å, and opposed in all of the Co–Co pairs at 5.98 Å and in all of the V–V pairs at 5.98 Å. The real crystal's pattern can be another.", "It isn't an altermagnet, since a translation takes one spin's atoms to the other's, which makes the two spins' bands the same at every k-point. None of the orders that were searched is one.", "The remaining notes are on the crystal's structure and ground state.", "The magnetic order is undecided, since the lowest states are too close to rank with confidence."]}}